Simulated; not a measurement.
{"formula": "CsTlCeBr6", "space_group": "P-31c", "property": "electric field gradients and quadrupole couplings", "method": {"name": "r²SCAN+rVV10", "program": "dft", "known_error": "In our tests on 74 crystals, 83 quadrupole couplings of various elements lay typically 10% from the measured ones, and within 25% four times in five, though small ones can be far off."}, "notes": ["The gradients are for atoms at rest. Vzz is the tensor's principal value of largest size. A coupling is the size of eQVzz/h, for the isotope's tabulated quadrupole moment Q (Stone, IAEA, INDC(NDS)-0833, 2021).", "Spin–orbit coupling is left out, which can move the gradients at and beside Tl and Ce. In our tests it moved some heavy elements' by next to nothing, and Bi's in Bi₂Se₃ by over half.", "We haven't compared a gradient at Tl with measurement, so the known error doesn't cover it.", "The remaining notes are on the crystal's structure and ground state.", "r²SCAN leaves the 4f electron of trivalent Ce at the Fermi level, which can make an insulator a metal. A partly filled 4f shell has several states in r²SCAN, and a calculation can end in one that is up to 0.1 eV per atom above the lowest.", "Without spin–orbit coupling, the gap in r²SCAN+rVV10 of a halide of Tl or Pb is typically about 10% too narrow.", "With spin–orbit coupling a gap in r²SCAN+rVV10 is usually too narrow, so it needn't be nearer the real one than the gap without."], "caution": "The crystal's structure or ground state is in some doubt; see the notes after the results.", "values": {"sites": {"Cs": {"Vzz_1e21_V_per_m2": 3.28, "asymmetry": 0.0, "isotope": "133Cs", "quadrupole_coupling_size_MHz": 0.272, "highest_NQR_line_MHz": 0.058}, "Tl": {"Vzz_1e21_V_per_m2": 3.9, "asymmetry": 0.0}, "Ce": {"Vzz_1e21_V_per_m2": -0.132, "asymmetry": 0.0}, "Br": {"Vzz_1e21_V_per_m2": 7.37, "asymmetry": 0.67, "Vzz_axis": "at 13° to its shortest bond (to Ce)", "isotope": "79Br", "quadrupole_coupling_size_MHz": 55.0, "highest_NQR_line_MHz": 29.5}}}, "structure": {"cell": {"a": 8.153, "c": 13.304}, "sites": [["Cs", "2b", 0, 0, 0], ["Tl", "2c", "1/3", "2/3", 0.25], ["Ce", "2d", "2/3", "1/3", 0.25], ["Br", "12i", 0.043, 0.4007, 0.6286]], "relaxed_in": "r²SCAN+rVV10", "starting_structure": "a calculated one from the Alexandria database"}, "ground_state": {"method": "r²SCAN+rVV10", "program": "dft", "energy_above_hull_meV_per_atom": 74, "magnetic_order": "none"}, "notes_on_the_results": {"notes": ["By Löwdin's projections, Br's p orbital along the axis of Vzz holds 1.70 electrons, and the two across it 1.81 each on average. These counts move charge from anions to cations, so they compare only between sites with like neighbours, and to about 0.03 electron. In our tests an imbalance of under 0.2 electron followed the gradient poorly.", "The remaining notes are on the crystal's structure and ground state.", "Its Ce comes out tetravalent, with no moment, which is doubtful in a compound without N, O, F or Cl: in our tests Ce was trivalent in all 30 such compounds that had a gap and a measured structure, though most of their formulas ask for that. So the real crystal, if it exists, may have moments on Ce, and then a narrower gap or none, whatever the method's usual error."]}, "run_times": {"this_property": ["r²SCAN+rVV10 single point with electric field gradients (18 atoms, 75 k-points): 38 s on 16 vCPUs (Intel Xeon).", "r²SCAN+rVV10 single point (18 atoms, 75 k-points): 39 s on 16 vCPUs (Intel Xeon).", "Together these used 21 vCPU-minutes."]}}